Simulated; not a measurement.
{"formula": "NbSbO4", "space_group": "Pnna", "property": "lattice thermal conductivity", "of": {"temperature_K": 300}, "method": {"name": "harmonic phonons by finite displacements in r²SCAN", "program": "Our DFT code for the forces and phonopy 4.13 for the interpolation, with our own scripts for the force constants and sums", "known_error": "In our tests of r²SCAN, 11 of 136 crystals with a measured structure had an imaginary mode, and in 7 crystals whose lowest mode was at 20i to 73i cm⁻¹, VASP's lay within 9 cm⁻¹ of it."}, "notes": ["The values leave out spin–orbit coupling.", "The remaining notes are on the crystal's structure and ground state.", "The gap in r²SCAN is typically 20 to 30% too narrow, by our tests."], "caution": "Some of these results are doubtful; see the notes after them.", "values": {"conductivity_W_per_m_K": null}, "structure": {"cell": {"a": 5.585, "b": 11.889, "c": 4.994}, "sites": [["Nb", "4d", 0.1358, 0.25, 0.25], ["Sb", "4c", 0.25, 0, 0.6929], ["O", "8e", 0.0792, 0.0949, 0.4175], ["O", "8e", 0.1537, 0.6991, 0.5078]], "relaxed_in": "r²SCAN", "starting_structure": "a calculated one from the Materials Project"}, "ground_state": {"method": "r²SCAN", "program": "our DFT code", "energy_above_hull_meV_per_atom": 0, "magnetic_order": "none"}, "notes_on_the_results": {"notes": ["No conductivity was calculated, since the Boltzmann equation needs every phonon to be real.", "There are imaginary modes at 1 of the 8 wavevectors that were calculated. The lowest calculated mode is 39i cm⁻¹ at Γ. It has 48% of its kinetic energy on Sb and 47% on O. O moves furthest. So the crystal would distort at 0 K, unless zero-point motion prevents it. Heat can make such a structure stable, which harmonic phonons can't show."]}, "run_times": {"this_property": ["Our DFT code, r²SCAN single point (24 atoms, 64 k-points): 25 s on 4 vCPUs (AMD EPYC).", "Our DFT code, r²SCAN single point, 87 runs: from 14 s (24 atoms, 64 k-points) to 40 s (48 atoms, 32 k-points) on 16 vCPUs (AMD EPYC), summing to 42 min.", "Our DFT code, r²SCAN DFPT permittivity and Born charges with their ground state (24 atoms, 24 k-points, further k-points of its own for the field's response): 28 s on 16 vCPUs (AMD EPYC).", "phonopy, phonon spectrum and thermal properties from given force constants (24 atoms): 5 s on 4 vCPUs (AMD EPYC).", "phonopy, phonon density of states from given force constants (24 atoms): 2 s on 4 vCPUs (AMD EPYC).", "Together these used 11 vCPU-hours."]}}